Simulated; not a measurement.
{"material": "amorphous SiO₂/largely crystalline HfO₂ with an oxide layer of 75% In and 25% V", "family": "dipole layers between amorphous silica and largely crystalline hafnia", "design": {"dopant": "In", "codopant": "V", "share": 25}, "added_cations_1e14_per_cm2": {"In": 5.44, "V": 1.81}, "method": "Learned potentials made this structure. NEP89 quenched the two films, and PET-MAD relaxed them, and then, with every mass set to 25 u, melted the middle of the stack at 5000 K, held it at 3200 K for 4.5 ps, cooled it to 1400 K in 9 ps and then to 100 K, and relaxed it. r²SCAN at 500 eV (PAW, Γ point, dipole correction) then relaxed it for up to 12 steps, towards 0.12 eV/Å. Atoms tagged 0 stayed where the potentials put them, and those tagged 2 moved as one body. The undoped stacks' and crystalline oxides' values were calculated beforehand in the DFT code, with the same PAW files. A threshold shift is the vacuum step of a blank, which is the same stack with a layer of HfO₂, less this stack's.", "check_against_measurements": "This method missed its check: for six elements, differences between mean shifts were 0.32 V off, where 0.25 was allowed and predicting no change gives 0.44. That supports a large change's direction, and not its size. The other quantities are unchecked. No measured shift was compared for In. No measured shift was compared for V.", "limits": "There is no silicon channel, gate metal or fixed charge, and the layer was put at the interface by hand. The potentials have no explicit long-range electrostatics. PET-MAD's energies favour large dipoles more than r²SCAN's do, so it probably exaggerates differences between layers. The slab's free faces can set its gap. The melt's height is fixed by an assumed volume for each oxide, which the added thickness mostly repeats.", "note": "This is one small glass. Its step scatters from glass to glass by 0.6 to 1.2 V, depending on the layer, so only the mean of many is a prediction. A state's shares are as the DFT code divides it among the atoms, and another division would give other shares.", "zero_of_the_shifts": "The blank only adds HfO₂ to HfO₂, which should shift nothing, yet its vacuum step lies 0.26 ± 0.05 V from that of the stack with no layer, for an unknown cause. So the zero of these shifts is unsure by about that much, and those from the blank were mostly more negative than the measured ones. This layer's mean shift is negative from the blank and positive from the stack with no layer, so the calculation doesn't show which way it moves a threshold.", "threshold_shift_of_all_cells_V": {"mean": -0.093, "standard_error": 0.066, "cells": 123, "mean_from_the_stack_with_no_layer": 0.174}, "r2SCAN": {"vacuum_step_hafnia_less_silica_eV": -1.237, "slab_gap_eV": 2.623, "highest_filled_state_shares": {"Si": 0.0, "O": 0.95, "Hf": 0.05, "In": 0.0, "V": 0.0}, "lowest_empty_state_shares": {"Si": 0.01, "O": 0.27, "Hf": 0.02, "In": 0.03, "V": 0.68}, "threshold_shift_V": -0.368, "largest_force_left_eV_per_angstrom": 0.117, "dopants": {"In": {"effective_coordination_number": 5.12, "oxygen_bond_angstrom": 2.149, "share_of_its_oxygens_on_Si": 0.21, "share_of_its_oxygens_on_Hf": 0.62}, "V": {"effective_coordination_number": 3.91, "oxygen_bond_angstrom": 1.717, "share_of_its_oxygens_on_Si": 0.25, "share_of_its_oxygens_on_Hf": 0.38}}, "Si_O_Si_bridges": 45, "oxygens_on_one_Si": 6, "O_O_bonds": 0}, "structure_from_the_learned_potentials": {"cell_angstrom": [10.5, 10.5, 30.0], "elements": "Si Si O O Si O O Si O Si Si Si O O O O Si Si O O O O Si O O O O O Si O Si O O O O O Si O Si O Si O O O O O O O O O Si O Si Si Si Si O Si O O O O O Si Si O O O O O O Si O Hf O Hf O O O O O O O O O Hf O Hf Hf O O O O O O Hf Hf O Hf Hf O O O O O O Hf Hf O Hf Hf Hf O O Hf O Hf O O Hf O Hf O O Hf Hf O Hf O O O O O O Hf O O O O Hf O Hf O O In In O In O V O O O O O O O O In O O O In V In O", "tags": "0110000100011010001011010101101001010110101110000001011100011110110101012221211111212112122112121111211222211121222122222222121122211122112211111111111111111111111111", "positions_angstrom": [[4.136, 7.156, 6.662], [9.147, 9.992, 13.222], [7.27, 1.938, 10.916], [8.192, 3.64, 8.98], [0.783, 10.255, 6.314], [3.46, 0.611, 9.346], [5.888, 6.121, 8.881], [2.87, 6.466, 10.966], [10.328, 5.417, 8.259], [1.398, 2.364, 6.808], [1.23, 7.497, 6.233], [6.758, 6.729, 13.525], [8.894, 9.053, 11.902], [1.045, 3.868, 6.384], [4.097, 2.562, 10.886], [9.166, 0.664, 9.179], [3.33, 0.616, 7.739], [4.938, 7.411, 9.277], [6.994, 8.087, 14.45], [4.761, 0.127, 7.199], [6.444, 1.5, 16.931], [7.574, 5.632, 14.472], [5.347, 4.935, 7.858], [5.957, 2.242, 13.304], [4.253, 4.158, 8.768], [5.186, 6.488, 13.401], [7.31, 9.97, 7.415], [1.562, 6.544, 10.028], [9.013, 7.487, 11.625], [4.71, 5.647, 6.543], [7.588, 3.478, 10.526], [0.608, 2.029, 8.188], [0.932, 1.259, 5.678], [5.317, 0.366, 11.528], [3.703, 7.352, 8.221], [3.539, 5.012, 11.098], [5.804, 9.42, 7.483], [6.142, 4.228, 10.669], [10.26, 3.534, 11.7], [8.168, 1.87, 7.034], [10.456, 1.547, 9.543], [9.794, 10.191, 6.91], [0.234, 10.426, 13.028], [7.858, 0.498, 13.012], [2.285, 6.846, 12.464], [0.265, 6.257, 5.79], [1.03, 7.616, 7.862], [5.348, 8.243, 6.415], [2.071, 10.156, 7.332], [5.714, 8.797, 8.987], [7.937, 3.423, 7.407], [10.389, 3.004, 10.204], [8.584, 0.428, 7.657], [3.906, 0.969, 10.917], [4.548, 3.989, 10.374], [0.874, 6.075, 12.975], [6.418, 3.913, 7.23], [10.377, 4.962, 6.697], [2.784, 7.264, 5.805], [4.136, 7.452, 10.679], [10.106, 7.012, 12.734], [8.671, 3.979, 11.68], [0.476, 2.354, 12.571], [0.256, 6.779, 9.028], [6.594, 1.217, 12.227], [7.57, 6.838, 12.086], [2.973, 2.084, 7.109], [9.542, 7.223, 10.064], [0.846, 8.879, 5.463], [0.664, 4.811, 12.014], [8.918, 4.305, 6.452], [1.097, 0.902, 12.092], [3.515, 0.349, 24.473], [10.135, 7.346, 23.01], [6.001, 2.097, 22.71], [0.772, 3.8, 19.18], [5.999, 5.596, 22.717], [4.752, 7.273, 20.836], [4.852, 5.798, 18.667], [9.182, 9.468, 14.75], [4.795, 7.933, 16.037], [9.54, 2.205, 18.633], [0.75, 9.095, 22.717], [7.404, 6.971, 19.892], [0.748, 5.597, 22.723], [0.506, 7.666, 19.28], [1.464, 7.471, 17.43], [2.222, 2.097, 24.102], [5.998, 7.4, 18.677], [8.764, 3.845, 24.478], [8.724, 2.102, 22.514], [3.798, 0.286, 17.108], [1.708, 1.804, 19.136], [3.477, 2.104, 22.518], [9.864, 3.78, 20.855], [10.135, 3.846, 23.006], [5.398, 0.463, 18.432], [2.06, 3.867, 20.743], [2.385, 1.778, 17.13], [3.413, 2.35, 20.415], [6.0, 9.096, 22.714], [8.707, 4.25, 16.665], [9.809, 0.58, 20.723], [3.476, 9.094, 22.521], [3.513, 3.846, 24.476], [8.722, 5.596, 22.521], [2.221, 5.595, 24.106], [4.182, 4.386, 17.279], [5.543, 10.27, 14.984], [0.124, 0.29, 18.858], [2.221, 9.095, 24.105], [7.466, 3.057, 17.782], [8.764, 0.349, 24.468], [8.762, 7.346, 24.48], [7.47, 9.095, 24.102], [1.523, 9.515, 19.582], [10.138, 0.347, 23.001], [6.322, 3.845, 24.527], [3.472, 5.596, 22.52], [7.472, 2.097, 24.098], [3.512, 7.346, 24.474], [4.888, 0.347, 23.003], [6.325, 0.348, 24.527], [1.072, 3.845, 24.533], [3.514, 5.582, 20.345], [7.47, 5.595, 24.104], [3.641, 2.792, 15.875], [8.531, 2.146, 20.451], [1.075, 0.347, 24.528], [1.072, 7.348, 24.537], [6.322, 7.347, 24.53], [2.172, 7.087, 20.253], [6.965, 1.433, 19.402], [6.567, 9.322, 17.438], [4.884, 3.846, 23.002], [8.724, 9.092, 22.519], [4.664, 3.846, 20.874], [1.141, 3.476, 17.078], [0.75, 2.098, 22.714], [4.885, 7.344, 23.004], [4.385, 0.468, 20.482], [8.735, 5.638, 20.392], [7.658, 3.992, 19.565], [2.541, 4.85, 18.59], [0.152, 8.812, 15.993], [3.066, 8.843, 16.985], [1.291, 5.742, 14.456], [5.378, 1.908, 15.182], [10.268, 5.619, 18.918], [8.262, 5.804, 16.088], [6.065, 4.073, 16.833], [4.164, 2.422, 18.473], [3.356, 5.642, 16.041], [9.928, 7.245, 20.906], [9.749, 6.655, 16.061], [0.768, 0.597, 10.533], [2.172, 8.532, 15.122], [9.868, 9.065, 18.165], [1.232, 5.533, 16.515], [1.041, 0.288, 16.908], [4.501, 8.909, 18.704], [7.21, 6.662, 17.109], [3.344, 8.934, 20.457], [6.154, 8.944, 15.732], [3.437, 6.941, 14.412], [2.724, 0.708, 12.055]]}, "structure_after_r2SCAN": {"cell_angstrom": [10.5, 10.5, 30.0], "elements": "Si Si O O Si O O Si O Si Si Si O O O O Si Si O O O O Si O O O O O Si O Si O O O O O Si O Si O Si O O O O O O O O O Si O Si Si Si Si O Si O O O O O Si Si O O O O O O Si O Hf O Hf O O O O O O O O O Hf O Hf Hf O O O O O O Hf Hf O Hf Hf O O O O O O Hf Hf O Hf Hf Hf O O Hf O Hf O O Hf O Hf O O Hf Hf O Hf O O O O O O Hf O O O O Hf O Hf O O In In O In O V O O O O O O O O In O O O In V In O", "tags": "0110000100011010001011010101101001010110101110000001011100011110110101012221211111212112122112121111211222211121222122222222121122211122112211111111111111111111111111", "positions_angstrom": [[4.136, 7.156, 6.662], [9.085, 9.977, 13.139], [7.201, 1.878, 10.758], [8.192, 3.64, 8.98], [0.783, 10.255, 6.314], [3.46, 0.611, 9.346], [5.888, 6.121, 8.881], [2.859, 6.445, 10.928], [10.328, 5.417, 8.259], [1.398, 2.364, 6.808], [1.23, 7.497, 6.233], [6.738, 6.613, 13.302], [8.801, 9.037, 11.834], [1.045, 3.868, 6.384], [4.046, 2.547, 10.888], [9.166, 0.664, 9.179], [3.33, 0.616, 7.739], [4.938, 7.411, 9.277], [6.948, 8.004, 14.166], [4.761, 0.127, 7.199], [6.467, 1.372, 16.696], [7.598, 5.54, 14.227], [5.347, 4.935, 7.858], [5.981, 2.3, 13.139], [4.253, 4.158, 8.768], [5.179, 6.318, 13.207], [7.31, 9.97, 7.415], [1.552, 6.524, 10.006], [8.98, 7.482, 11.538], [4.71, 5.647, 6.543], [7.554, 3.434, 10.495], [0.608, 2.029, 8.188], [0.932, 1.259, 5.678], [5.284, 0.332, 11.498], [3.703, 7.352, 8.221], [3.516, 4.994, 11.076], [5.804, 9.42, 7.483], [6.12, 4.197, 10.662], [10.216, 3.48, 11.692], [8.168, 1.87, 7.034], [10.463, 1.525, 9.531], [9.794, 10.191, 6.91], [0.187, 10.373, 12.973], [7.86, 0.539, 12.898], [2.24, 6.804, 12.41], [0.265, 6.257, 5.79], [1.03, 7.616, 7.862], [5.348, 8.243, 6.415], [2.071, 10.156, 7.332], [5.714, 8.797, 8.987], [7.937, 3.423, 7.407], [10.369, 2.965, 10.201], [8.584, 0.428, 7.657], [3.879, 0.953, 10.913], [4.529, 3.964, 10.37], [0.812, 6.042, 12.892], [6.418, 3.913, 7.23], [10.377, 4.962, 6.697], [2.784, 7.264, 5.805], [4.118, 7.446, 10.67], [10.077, 7.031, 12.656], [8.615, 3.854, 11.694], [0.463, 2.318, 12.565], [0.256, 6.779, 9.028], [6.575, 1.205, 12.116], [7.555, 6.754, 11.874], [2.973, 2.084, 7.109], [9.539, 7.264, 10.0], [0.846, 8.879, 5.463], [0.575, 4.802, 11.91], [8.918, 4.305, 6.452], [1.078, 0.863, 12.076], [3.461, 0.237, 24.189], [10.08, 7.235, 22.725], [5.947, 1.986, 22.425], [0.731, 3.671, 18.921], [5.944, 5.485, 22.432], [4.722, 7.165, 20.545], [4.852, 5.668, 18.403], [9.064, 9.458, 14.664], [4.762, 7.936, 15.719], [9.511, 2.086, 18.355], [0.695, 8.983, 22.433], [7.368, 6.834, 19.597], [0.693, 5.486, 22.438], [0.483, 7.562, 19.029], [1.471, 7.389, 17.202], [2.168, 1.986, 23.817], [5.958, 7.292, 18.407], [8.709, 3.734, 24.194], [8.67, 1.991, 22.23], [3.796, 0.22, 16.821], [1.689, 1.69, 18.859], [3.423, 1.992, 22.233], [9.823, 3.666, 20.571], [10.08, 3.735, 22.722], [5.377, 0.366, 18.169], [2.025, 3.754, 20.465], [2.347, 1.693, 16.846], [3.382, 2.243, 20.136], [5.945, 8.984, 22.43], [8.718, 4.179, 16.427], [9.774, 0.477, 20.451], [3.421, 8.983, 22.236], [3.458, 3.735, 24.192], [8.667, 5.484, 22.237], [2.166, 5.484, 23.822], [4.2, 4.278, 17.019], [5.598, 10.259, 14.702], [0.103, 0.18, 18.604], [2.166, 8.984, 23.82], [7.502, 2.942, 17.504], [8.709, 0.238, 24.184], [8.708, 7.235, 24.195], [7.416, 8.984, 23.818], [1.479, 9.422, 19.361], [10.084, 0.236, 22.717], [6.268, 3.734, 24.243], [3.418, 5.484, 22.235], [7.417, 1.986, 23.814], [3.458, 7.234, 24.19], [4.833, 0.236, 22.719], [6.27, 0.237, 24.243], [1.018, 3.734, 24.249], [3.486, 5.477, 20.064], [7.415, 5.484, 23.82], [3.596, 2.721, 15.61], [8.492, 2.03, 20.182], [1.02, 0.236, 24.243], [1.018, 7.237, 24.253], [6.267, 7.236, 24.246], [2.141, 6.984, 19.999], [6.929, 1.323, 19.156], [6.534, 9.216, 17.17], [4.83, 3.735, 22.718], [8.67, 8.981, 22.235], [4.626, 3.74, 20.589], [1.088, 3.354, 16.83], [0.696, 1.987, 22.43], [4.83, 7.233, 22.719], [4.356, 0.362, 20.205], [8.708, 5.526, 20.112], [7.638, 3.881, 19.265], [2.508, 4.747, 18.309], [0.122, 8.71, 15.762], [3.032, 8.792, 16.711], [1.191, 5.608, 14.343], [5.394, 1.911, 15.0], [10.257, 5.51, 18.636], [8.254, 5.726, 15.849], [6.062, 3.902, 16.502], [4.15, 2.334, 18.199], [3.37, 5.564, 15.819], [9.878, 7.126, 20.623], [9.698, 6.628, 15.862], [0.778, 0.569, 10.512], [2.113, 8.447, 14.871], [9.844, 8.961, 17.923], [1.243, 5.435, 16.371], [1.042, 0.161, 16.648], [4.462, 8.806, 18.423], [7.128, 6.542, 16.829], [3.318, 8.828, 20.179], [6.165, 8.914, 15.445], [3.461, 6.876, 14.233], [2.705, 0.67, 12.057]]}, "run_times": ["melt and quench of 2 cells with the learned potential PET-MAD, 64 runs (166 atoms): 2,128 to 5,548 s each on 4 vCPUs (AMD EPYC, Intel Xeon).", "r²SCAN relaxation, 127 runs (166 atoms): 118 to 1,987 s each on 16 vCPUs (AMD EPYC, Intel Xeon).", "HSE06 single point, 4 runs (166 atoms): 522 to 996 s each on 16 vCPUs (AMD EPYC, Intel Xeon)."]}